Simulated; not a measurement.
{"formula": "YWN3", "space_group": "C2/c", "property": "band gap under pressure", "method": {"name": "r²SCAN, from cells of slightly less and more volume with the shape and atoms relaxed, at 0 K", "program": "dft", "known_error": "In our tests of r²SCAN on nine mostly stiff crystals without moments, the gap's dE/d ln V was on average 1.0 eV from the measured one and its dE/dP 7 meV per GPa, though a soft crystal's error per GPa can be many times that."}, "notes": ["The slopes leave out spin–orbit coupling, which can change them.", "The remaining notes are on the crystal's structure and ground state.", "The gap in r²SCAN is typically 20 to 30% too narrow, by our tests."], "caution": "Some of these results are doubtful; see the notes after them.", "structure": {"cell": {"a": 10.995, "b": 9.486, "c": 6.237, "beta": 111.23}, "sites": [["Y", "4e", 0, 0.0893, 0.25], ["Y", "4e", 0, 0.7059, 0.25], ["W", "8f", 0.209, 0.4093, 0.2321], ["N", "8f", 0.1112, 0.1097, 0.6535], ["N", "8f", 0.1329, 0.2418, 0.154], ["N", "8f", 0.143, 0.501, 0.4436]], "relaxed_in": "r²SCAN", "starting_structure": "a calculated one from the Materials Project"}, "values": {"gap_slope_with_pressure_meV_per_GPa": null, "gap_slope_with_log_volume_eV": null, "least_direct_gap_slope_with_log_volume_eV": -3.61, "hydrostatic_bulk_modulus_GPa": 58.4}, "ground_state": {"method": "r²SCAN", "program": "dft", "energy_above_hull_meV_per_atom": 0, "band_gap_eV": 2.72, "band_gap_with_spin_orbit_eV": 2.7, "magnetic_order": "none"}, "notes_on_the_results": {"notes": ["With 2% less and more volume (steps of 0.02 in ln V), and the shape and atoms relaxed, the pressure changes by +1.11 and −1.23 GPa, which is a bulk modulus of 58.4 GPa. Each 1% of volume changes a by 0.36%, b by 0.54% and c by 0.31%, and the angles too.", "The r²SCAN gap changes by +54 meV when squeezed and by −83 meV when stretched. Those make no single slope, as the top of the valence bands moves to another k-point when squeezed. The squeezed side alone gives a dE/d ln V of −2.72 eV and the stretched side −4.15, and neither counts as a result.", "The least direct gap changes by +70 meV when squeezed and by −74 meV when stretched, so its dE/d ln V is −3.61 eV and its dE/dP is 61.9 meV per GPa."]}, "run_times": {"this_property": ["r²SCAN relaxation in a fixed cell, 9 runs (20 atoms, 120 k-points): from 18 s (2 steps) to 80 s (7 steps) on 16 vCPUs, summing to 8.0 min.", "r²SCAN single point with band energies, 3 runs (20 atoms, bands at 52 k-points): from 8 s to 13 s (both of those: 36 k-points) on 16 vCPUs, summing to 29 s.", "Together these used 2.3 vCPU-hours."]}}